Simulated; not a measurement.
{"formula": "CaTi3Bi4", "space_group": "Fmmm", "property": "electric field gradients and quadrupole couplings", "method": {"name": "r²SCAN", "program": "dft", "known_error": "In our tests on 74 crystals, 83 quadrupole couplings of various elements lay typically 10% from the measured ones, and within 25% four times in five, though small ones can be far off."}, "notes": ["The gradients are for atoms at rest. Vzz is the tensor's principal value of largest size. A coupling is the size of eQVzz/h, for the isotope's tabulated quadrupole moment Q (Stone, IAEA, INDC(NDS)-0833, 2021, and for Bi arXiv:2503.19488). A site's number counts its element's sites in the structure's order. The gradients are calculated with harder PAW data than usual, which can change the gradients at elements other than Bi by about a tenth.", "Spin–orbit coupling is left out, which can move the gradients at and beside Bi. In our tests it moved some heavy elements' by next to nothing, and Bi's in Bi₂Se₃ by over half."], "caution": "Some of these results are doubtful; see the notes after them.", "values": {"sites": {"Ca": {"Vzz_1e21_V_per_m2": -0.34, "asymmetry": 0.62, "isotope": "43Ca", "quadrupole_coupling_size_MHz": 0.334, "highest_NQR_line_MHz": 0.069}, "Ti1": {"Vzz_1e21_V_per_m2": -5.22, "asymmetry": 0.04, "isotope": "49Ti", "quadrupole_coupling_size_MHz": 31.2, "highest_NQR_line_MHz": 6.68}, "Ti2": {"Vzz_1e21_V_per_m2": -5.04, "asymmetry": 0.33, "isotope": "49Ti", "quadrupole_coupling_size_MHz": 30.1, "highest_NQR_line_MHz": 6.37}, "Bi1": {"Vzz_1e21_V_per_m2": -40.9, "asymmetry": 0.31, "Vzz_axis": "along c", "isotope": "209Bi", "quadrupole_coupling_size_MHz": 418, "highest_NQR_line_MHz": 69.1}, "Bi2": {"Vzz_1e21_V_per_m2": 15.3, "asymmetry": 0.46, "Vzz_axis": "along c (towards a neighbouring Ca)", "isotope": "209Bi", "quadrupole_coupling_size_MHz": 156, "highest_NQR_line_MHz": 25.5}, "Bi3": {"Vzz_1e21_V_per_m2": -45.0, "asymmetry": 0.5, "Vzz_axis": "at 34° to its shortest bond (to Ti)", "isotope": "209Bi", "quadrupole_coupling_size_MHz": 459, "highest_NQR_line_MHz": 75.0}}}, "structure": {"cell": {"a": 5.941, "b": 10.398, "c": 25.268}, "sites": [["Ca", "8i", 0, 0, 0.1951], ["Ti", "8i", 0, 0, 0.4097], ["Ti", "16j", 0.25, 0.25, 0.0935], ["Bi", "8h", 0, 0.3302, 0], ["Bi", "8i", 0, 0, 0.0681], ["Bi", "16m", 0, 0.1601, 0.3155]], "relaxed_in": "r²SCAN", "starting_structure": "a calculated one from the Open Quantum Materials Database"}, "ground_state": {"method": "r²SCAN", "program": "dft", "energy_above_hull_meV_per_atom": 0, "magnetic_order": "none"}, "notes_on_the_results": {"notes": ["By Löwdin's projections, Bi1's p orbital along the axis of Vzz holds 1.32 electrons, and the two across it 1.15 each on average; Bi2's p orbital along the axis of Vzz holds 1.20 electrons, and the two across it 1.26 each on average; Bi3's p orbital along the axis of Vzz holds 1.35 electrons, and the two across it 1.17 each on average. These counts move charge from anions to cations, so they compare only between sites with like neighbours, and to about 0.03 electron. In our tests an imbalance of under 0.2 electron followed the gradient poorly.", "At Ca, Ti1 and Ti2, a coarser mesh of k-points may change the gradient by up to a quarter, or by 0.04 × 10²¹ V/m² where it is small."]}, "run_times": {"this_property": ["r²SCAN single point with electric field gradients, 2 runs (16 atoms, 800 eV cutoff): 57 s (240 k-points) and 86 s (540 k-points) on 16 vCPUs (AMD EPYC).", "r²SCAN single point (16 atoms, 240 k-points): 22 s on 16 vCPUs (AMD EPYC).", "Together these used 44 vCPU-minutes."]}}